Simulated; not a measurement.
{"material": "Tl(0001) on YTaO₄(−111) (M′-fergusonite structure)", "family": "metal films on oxides and halides", "design": {"metal": "Tl(0001)", "substrate": "YTaO4(-111)"}, "interface": "Tl(0001) on YTaO₄(−111) (M′-fergusonite structure)", "metal_structure": "hcp", "model": "A clean film on a clean face, at 0 K. It is strained to a common cell with at least six of its atoms to a layer, and never to a smaller one or a multiple of that, even where the two lattices match, so it usually meets the face at many different sites. The work of adhesion is the work to part them, or twice the metal's surface energy if that is less. The contact angle follows from it by the Young–Dupré equation.", "method": "r²SCAN+rVV10 with PAW at 450 eV, in the DFT code. The learned potential PET-MAD searched for the face's reconstruction and the film's placing, and DFT relaxed the lowest that it found, with the ceramic's lower half held and the film's outer layers rigid. There is no dipole correction. Each material's crystal and surface energy, and an insulator's band edges, were calculated once beforehand, and aren't among this design's timed runs.", "check_against_measurements": {"summary": "The work of adhesion was compared with published wetting, mostly read at second hand (Harding 1970, Ogino 1973, Li 1992, Gladkikh 2015, and others). Nearly all is of liquid drops, whose works were divided by 0.78, the median ratio of the liquids' measured tensions to the calculated surface energies. On 46 pairs, changes were 0.73 J/m² off, against 0.84 for predicting none, but changes of substrate alone were no better than predicting none, and Fe, Co and Ni on silica came out about 1 J/m² too low. So the least change is supported only for a change of metal. A single contact angle, fitted to all pairs, does better, at 0.60. Pairs that reacted in the laboratory were left out, though some are allowed here, such as Ti on MgO. The angle was not scored, and the height and the barrier are unchecked. Three pairs that were found later, on Y₂O₃ and BaTiO₃, were missed by 0.4 to 0.6 J/m², and leave those figures nearly as they are. Only 16 of the listed crystals were compared, so the rest are unchecked, as are films of Sb, Bi and compounds.", "properties": {"work of adhesion": {"bar": "missed, with an error in a change of 0.73 J/m² where at most 0.45 was allowed, and 73% of signs right where 80% were needed", "least_change_taken_as_resolved": "0.8 J/m²"}}, "failed": {"a work of adhesion's change between two substrates": "an error in a change of 0.68 J/m², against a bar of 0.45 and 0.60 for predicting no change"}}, "warnings": ["There is no Hubbard U, and no spin unless the metal is a magnet, so electrons that pass to the oxide's cations are poorly described."], "work_of_adhesion_J_per_m2": 0.41, "work_to_part_J_per_m2": 0.41, "work_to_part_before_sides_relax_J_per_m2": 0.42, "work_to_part_by_PET_MAD_J_per_m2": 0.25, "given_back_as_sides_relax_J_per_m2": {"film": 0.0, "ceramic": 0.01}, "contact_angle_degrees": 98, "metal_surface_energy_J_per_m2": 0.47, "ceramic_surface_energy_mean_of_both_faces_J_per_m2": 1.17, "first_layer_above_highest_ceramic_atom_angstrom": 2.51, "first_layer_to_nearest_ceramic_atom": {"Tl–O": {"least_angstrom": 2.79, "mean_angstrom": 3.16, "film_atoms": 13, "film_atoms_near_the_least": 7, "near_means_within_angstrom": 0.35}, "Tl–Ta": {"least_angstrom": 3.65, "mean_angstrom": 4.21, "film_atoms": 13, "film_atoms_near_the_least": 4, "near_means_within_angstrom": 0.35}, "Tl–Y": {"least_angstrom": 3.71, "mean_angstrom": 4.14, "film_atoms": 13, "film_atoms_near_the_least": 6, "near_means_within_angstrom": 0.35}}, "in_the_top_angstrom_of_a_cell_of_the_bare_face": "4 O", "area_angstrom2": 138.6, "film_principal_strains": [0.0616, -0.0473], "angle_as_laid_between_film_shortest_in_plane_bond_and_face_shortest_repeat_degrees": 17.7, "k_mesh": [3, 2, 1], "electron_barrier_with_HSE06_edges_eV": 1.25, "ceramic_HSE06_gap_on_its_mesh_eV": 5.75, "barrier_range_over_the_middle_atoms_eV": 0.26, "barrier_definition": "The bulk's HSE06 conduction edge, lined up on the electrostatic potential at the slab's middle atoms, less the slab's r²SCAN+rVV10 Fermi level. The range is the span of those atoms' line-ups. That span is between single sites of a thin, relaxed slab, and isn't the mean's error. In 173 test designs the innermost atoms alone moved the mean by at most about 0.25 eV.", "bulk_HSE06_and_r2SCAN_edges_seconds_on_16_CPUs": 59, "crystals": ["YTaO₄ is indexed in P2/c, with a = 5.103 Å, b = 5.430 Å, c = 5.291 Å, β = 96.4°, as DFT relaxed it. It started from the Crystallography Open Database's entry 1535553, which PET-MAD relaxed first."], "structure_relaxed_by_PET_MAD": {"cell_angstrom": [[10.249, 6.67, 0.0], [-10.532, 6.67, 0.0], [0.0, 0.0, 30.732]], "elements": ["O", "O", "O", "O", "O", "O", "O", "O", "O", "O", "O", "O", "Ta", "Ta", "Ta", "Y", "Y", "Y", "Y", "Y", "Y", "Ta", "Ta", "Ta", "O", "O", "O", "O", "O", "O", "O", "O", "O", "O", "O", "O", "O", "O", "O", "O", "O", "O", "O", "O", "O", "O", "O", "O", "Ta", "Ta", "Ta", "Y", "Y", "Y", "Y", "Y", "Y", "Ta", "Ta", "Ta", "O", "O", "O", "O", "O", "O", "O", "O", "O", "O", "O", "O", "O", "O", "O", "O", "O", "O", "O", "O", "O", "O", "O", "O", "Ta", "Ta", "Ta", "Y", "Y", "Y", "Y", "Y", "Y", "Ta", "Ta", "Ta", "O", "O", "O", "O", "O", "O", "O", "O", "O", "O", "O", "O", "Tl", "Tl", "Tl", "Tl", "Tl", "Tl", "Tl", "Tl", "Tl", "Tl", "Tl", "Tl", "Tl", "Tl", "Tl", "Tl", "Tl", "Tl", "Tl", "Tl", "Tl", "Tl", "Tl", "Tl", "Tl", "Tl", "Tl", "Tl", "Tl", "Tl", "Tl", "Tl", "Tl", "Tl", "Tl", "Tl", "Tl", "Tl", "Tl", "Tl", "Tl", "Tl", "Tl", "Tl", "Tl", "Tl", "Tl", "Tl", "Tl", "Tl", "Tl", "Tl"], "positions_angstrom": [[-8.37, 6.025, 5.5], [5.484, 6.025, 5.5], [-1.443, 6.025, 5.5], [-4.547, 6.428, 5.918], [9.308, 6.428, 5.918], [2.38, 6.428, 5.918], [0.876, 8.826, 5.817], [-6.051, 8.826, 5.817], [-2.446, 2.156, 5.817], [3.678, 9.265, 6.27], [-3.249, 9.265, 6.27], [0.356, 2.596, 6.27], [0.538, 12.049, 6.612], [4.143, 5.379, 6.612], [-2.784, 5.379, 6.612], [-1.149, 8.42, 6.638], [2.456, 1.751, 6.638], [5.778, 8.42, 6.638], [-6.313, 4.918, 6.705], [7.542, 4.918, 6.705], [0.614, 4.918, 6.705], [2.235, 8.125, 6.784], [-4.692, 8.125, 6.784], [-1.087, 1.455, 6.784], [-0.88, 10.684, 6.606], [2.725, 4.014, 6.606], [-4.202, 4.014, 6.606], [1.849, 11.113, 7.593], [5.454, 4.443, 7.593], [-1.473, 4.443, 7.593], [-2.823, 6.965, 7.666], [-9.751, 6.965, 7.666], [4.104, 6.965, 7.666], [0.487, 7.014, 7.735], [-6.441, 7.014, 7.735], [7.414, 7.014, 7.735], [2.16, 8.555, 8.756], [-4.767, 8.555, 8.756], [-1.162, 1.886, 8.756], [-1.18, 8.762, 8.892], [2.425, 2.093, 8.892], [5.747, 8.762, 8.892], [-5.988, 4.472, 8.924], [-2.665, 11.142, 8.924], [0.94, 4.472, 8.924], [0.047, 11.587, 9.601], [3.652, 4.917, 9.601], [-3.275, 4.917, 9.601], [0.477, 7.528, 9.661], [-6.45, 7.528, 9.661], [7.404, 7.528, 9.661], [2.138, 10.692, 9.783], [5.743, 4.022, 9.783], [-1.184, 4.022, 9.783], [-2.987, 7.224, 9.878], [0.618, 0.554, 9.878], [3.941, 7.224, 9.878], [-1.329, 10.394, 10.006], [2.277, 3.724, 10.006], [-4.65, 3.723, 10.006], [-7.799, 6.331, 10.172], [6.055, 6.33, 10.157], [-0.87, 6.329, 10.17], [1.825, 6.79, 10.758], [-5.104, 6.787, 10.756], [8.75, 6.788, 10.758], [0.335, 9.154, 10.776], [-6.594, 9.154, 10.777], [-2.988, 2.483, 10.78], [3.928, 9.359, 10.937], [-3.004, 9.364, 10.935], [0.599, 2.691, 10.937], [-1.324, 10.9, 11.96], [2.276, 4.227, 11.961], [-4.644, 4.228, 11.961], [1.991, 10.923, 12.024], [5.583, 4.263, 12.028], [-1.339, 4.258, 12.032], [-2.715, 6.825, 12.105], [-9.647, 6.817, 12.117], [4.219, 6.816, 12.117], [0.028, 7.237, 13.066], [-6.904, 7.241, 13.067], [6.944, 7.237, 13.074], [3.846, 9.799, 12.898], [-3.081, 9.793, 12.897], [0.516, 3.127, 12.897], [-4.804, 6.344, 12.944], [9.04, 6.338, 12.943], [2.128, 6.34, 12.948], [0.303, 9.481, 13.013], [3.903, 2.812, 13.016], [-3.024, 2.805, 13.02], [-8.302, 5.879, 13.018], [5.543, 5.871, 13.045], [-1.379, 5.888, 13.02], [2.412, 8.652, 13.429], [-4.521, 8.652, 13.425], [-0.912, 1.977, 13.427], [-1.721, 9.108, 13.9], [1.874, 2.446, 13.914], [5.202, 9.13, 13.923], [-6.529, 4.833, 13.77], [7.315, 4.826, 13.771], [0.386, 4.83, 13.777], [0.694, 11.9, 14.233], [4.25, 5.227, 14.228], [-2.656, 5.269, 14.23], [2.651, 7.86, 16.867], [-4.626, 13.591, 16.914], [4.973, 10.4, 16.729], [-0.587, 8.831, 16.883], [-1.44, 12.527, 16.969], [-2.256, 16.101, 16.96], [-2.892, 6.248, 16.858], [1.747, 11.435, 16.875], [0.965, 15.082, 16.708], [-10.158, 11.941, 16.807], [4.168, 14.03, 16.949], [-6.925, 10.989, 16.923], [-3.73, 9.937, 16.898], [-7.916, 12.647, 19.745], [-4.684, 11.637, 19.732], [-5.576, 15.235, 19.716], [-0.613, 6.988, 19.732], [-1.457, 10.59, 19.723], [-2.34, 14.202, 19.762], [7.305, 11.105, 19.737], [1.743, 9.531, 19.743], [0.879, 13.161, 19.716], [0.009, 16.756, 19.7], [4.097, 12.11, 19.731], [-7.053, 9.035, 19.747], [-3.831, 8.046, 19.75], [2.896, 7.873, 22.474], [-4.417, 13.516, 22.474], [5.24, 10.438, 22.474], [-0.323, 8.899, 22.474], [-1.198, 12.49, 22.474], [-2.074, 16.082, 22.474], [-2.666, 6.334, 22.474], [2.021, 11.464, 22.474], [1.145, 15.056, 22.474], [-9.98, 11.977, 22.474], [4.364, 14.03, 22.474], [-6.761, 10.951, 22.474], [-3.542, 9.925, 22.474], [-8.126, 12.49, 25.232], [-4.907, 11.464, 25.232], [-5.782, 15.056, 25.232], [-0.812, 6.847, 25.232], [-1.688, 10.438, 25.232], [-2.563, 14.03, 25.232], [7.094, 10.951, 25.232], [1.531, 9.412, 25.232], [0.656, 13.003, 25.232], [-0.22, 16.595, 25.232], [3.875, 11.977, 25.232], [-7.25, 8.899, 25.232], [-4.031, 7.873, 25.232]]}, "structure_relaxed_by_DFT": {"cell_angstrom": [[10.249, 6.67, 0.0], [-10.532, 6.67, 0.0], [0.0, 0.0, 30.732]], "elements": ["O", "O", "O", "O", "O", "O", "O", "O", "O", "O", "O", "O", "Ta", "Ta", "Ta", "Y", "Y", "Y", "Y", "Y", "Y", "Ta", "Ta", "Ta", "O", "O", "O", "O", "O", "O", "O", "O", "O", "O", "O", "O", "O", "O", "O", "O", "O", "O", "O", "O", "O", "O", "O", "O", "Ta", "Ta", "Ta", "Y", "Y", "Y", "Y", "Y", "Y", "Ta", "Ta", "Ta", "O", "O", "O", "O", "O", "O", "O", "O", "O", "O", "O", "O", "O", "O", "O", "O", "O", "O", "O", "O", "O", "O", "O", "O", "Ta", "Ta", "Ta", "Y", "Y", "Y", "Y", "Y", "Y", "Ta", "Ta", "Ta", "O", "O", "O", "O", "O", "O", "O", "O", "O", "O", "O", "O", "Tl", "Tl", "Tl", "Tl", "Tl", "Tl", "Tl", "Tl", "Tl", "Tl", "Tl", "Tl", "Tl", "Tl", "Tl", "Tl", "Tl", "Tl", "Tl", "Tl", "Tl", "Tl", "Tl", "Tl", "Tl", "Tl", "Tl", "Tl", "Tl", "Tl", "Tl", "Tl", "Tl", "Tl", "Tl", "Tl", "Tl", "Tl", "Tl", "Tl", "Tl", "Tl", "Tl", "Tl", "Tl", "Tl", "Tl", "Tl", "Tl", "Tl", "Tl", "Tl"], "positions_angstrom": [[-8.37, 6.025, 5.5], [5.484, 6.025, 5.5], [-1.443, 6.025, 5.5], [-4.547, 6.428, 5.918], [9.308, 6.428, 5.918], [2.38, 6.428, 5.918], [0.876, 8.826, 5.817], [-6.051, 8.826, 5.817], [-2.446, 2.156, 5.817], [3.678, 9.265, 6.27], [-3.249, 9.265, 6.27], [0.356, 2.596, 6.27], [0.538, 12.049, 6.612], [4.143, 5.379, 6.612], [-2.784, 5.379, 6.612], [-1.149, 8.42, 6.638], [2.456, 1.751, 6.638], [5.778, 8.42, 6.638], [-6.313, 4.918, 6.705], [7.542, 4.918, 6.705], [0.614, 4.918, 6.705], [2.235, 8.125, 6.784], [-4.692, 8.125, 6.784], [-1.087, 1.455, 6.784], [-0.88, 10.684, 6.606], [2.725, 4.014, 6.606], [-4.202, 4.014, 6.606], [1.849, 11.113, 7.593], [5.454, 4.443, 7.593], [-1.473, 4.443, 7.593], [-2.823, 6.965, 7.666], [-9.751, 6.965, 7.666], [4.104, 6.965, 7.666], [0.487, 7.014, 7.735], [-6.441, 7.014, 7.735], [7.414, 7.014, 7.735], [2.16, 8.555, 8.756], [-4.767, 8.555, 8.756], [-1.162, 1.886, 8.756], [-1.18, 8.762, 8.892], [2.425, 2.093, 8.892], [5.747, 8.762, 8.892], [-5.988, 4.472, 8.924], [-2.665, 11.142, 8.924], [0.94, 4.472, 8.924], [0.047, 11.587, 9.601], [3.652, 4.917, 9.601], [-3.275, 4.917, 9.601], [0.477, 7.528, 9.661], [-6.45, 7.528, 9.661], [7.404, 7.528, 9.661], [2.138, 10.692, 9.783], [5.743, 4.022, 9.783], [-1.184, 4.022, 9.783], [-2.987, 7.224, 9.878], [0.618, 0.554, 9.878], [3.941, 7.224, 9.878], [-1.328, 10.39, 10.026], [2.278, 3.719, 10.02], [-4.649, 3.717, 10.024], [-7.806, 6.328, 10.13], [6.045, 6.326, 10.101], [-0.877, 6.326, 10.129], [1.825, 6.785, 10.738], [-5.106, 6.784, 10.738], [8.75, 6.781, 10.735], [0.321, 9.154, 10.777], [-6.599, 9.159, 10.773], [-2.997, 2.488, 10.774], [3.919, 9.355, 10.9], [-3.014, 9.359, 10.899], [0.589, 2.682, 10.895], [-1.352, 10.905, 11.944], [2.248, 4.229, 11.933], [-4.668, 4.232, 11.942], [1.992, 10.941, 11.987], [5.599, 4.294, 12.0], [-1.329, 4.275, 11.995], [-2.714, 6.811, 12.078], [-9.646, 6.806, 12.086], [4.232, 6.811, 12.095], [0.027, 7.224, 13.048], [-6.907, 7.227, 13.042], [6.949, 7.225, 13.026], [3.836, 9.79, 12.865], [-3.098, 9.792, 12.864], [0.502, 3.118, 12.855], [-4.796, 6.333, 12.987], [9.05, 6.332, 12.986], [2.143, 6.325, 12.984], [0.302, 9.501, 13.061], [3.9, 2.835, 13.048], [-3.026, 2.826, 13.057], [-8.312, 5.868, 13.02], [5.535, 5.868, 13.072], [-1.386, 5.879, 13.023], [2.399, 8.647, 13.374], [-4.538, 8.651, 13.365], [-0.927, 1.974, 13.373], [-1.748, 9.066, 13.835], [1.856, 2.405, 13.84], [5.185, 9.076, 13.851], [-6.558, 4.808, 13.752], [7.286, 4.805, 13.771], [0.368, 4.806, 13.751], [0.6, 11.822, 14.126], [4.118, 5.134, 14.098], [-2.742, 5.182, 14.122], [2.854, 7.872, 16.566], [-4.457, 13.542, 16.534], [5.216, 10.415, 16.678], [-0.414, 8.825, 16.641], [-1.241, 12.434, 16.682], [-2.053, 16.046, 16.636], [-2.736, 6.301, 16.701], [1.966, 11.401, 16.74], [1.126, 14.994, 16.558], [-10.037, 11.954, 16.626], [4.301, 13.959, 16.581], [-6.823, 10.947, 16.721], [-3.605, 9.909, 16.661], [-7.934, 12.654, 19.354], [-4.698, 11.653, 19.326], [-5.582, 15.192, 19.323], [-0.602, 7.004, 19.371], [-1.481, 10.586, 19.345], [-2.394, 14.198, 19.325], [7.297, 11.079, 19.359], [1.739, 9.52, 19.372], [0.818, 13.152, 19.367], [-0.009, 16.732, 19.33], [4.083, 12.138, 19.364], [-7.049, 9.003, 19.356], [-3.858, 8.043, 19.367], [2.812, 7.882, 21.926], [-4.502, 13.526, 21.926], [5.155, 10.447, 21.926], [-0.407, 8.908, 21.926], [-1.283, 12.5, 21.926], [-2.158, 16.091, 21.926], [-2.751, 6.343, 21.926], [1.936, 11.473, 21.926], [1.061, 15.065, 21.926], [-10.064, 11.986, 21.926], [4.28, 14.039, 21.926], [-6.845, 10.96, 21.926], [-3.626, 9.934, 21.926], [-8.21, 12.5, 24.684], [-4.991, 11.473, 24.684], [-5.866, 15.065, 24.684], [-0.897, 6.856, 24.684], [-1.772, 10.447, 24.684], [-2.648, 14.039, 24.684], [7.009, 10.96, 24.684], [1.447, 9.421, 24.684], [0.571, 13.013, 24.684], [-0.304, 16.604, 24.684], [3.79, 11.986, 24.684], [-7.335, 8.908, 24.684], [-4.116, 7.882, 24.684]]}, "run_times": ["search of a film's placings with PET-MAD (160 atoms): 133 s on 16 vCPUs (AMD EPYC).", "r²SCAN+rVV10 relaxation of a slab, 5 runs (52 to 160 atoms): 92 to 820 s each on 16 vCPUs (AMD EPYC).", "r²SCAN+rVV10 levels of a slab (160 atoms): 114 s on 16 vCPUs (AMD EPYC)."]}